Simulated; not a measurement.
{"formula": "Ge3N4", "space_group": "Fd-3m", "property": "the band gap in LAK, TASK, mTASK or HLE17, semilocal stand-ins for a hybrid", "method": {"name": "a meta-GGA made for gaps, starting from the crystal as relaxed in r²SCAN", "program": "VASP 6.6.1", "settings": {"functional": "TASK"}, "run_in": "TASK", "in_general": "Each meta-GGA is self-consistent on the ground state's structure and magnetic order, without spin–orbit coupling. In our tests against measured gaps, mean errors for s–p semiconductors and wide-gap insulators were: TASK +0.1 and −0.5 eV, mTASK +0.4 and +0.5, LAK −0.2 and −2.4, HLE17 −0.3 and −1.7, and r²SCAN −0.6 and −2.5. All were low for oxides with empty d shells, and TASK averaged −0.7 in oxides and fluorides. VASP gives the levels, and our own scripts find the band edges. Any check in GPAW calls Libxc through a wrapper of our own for LAK and HLE17, and makes some of its PAW files afresh."}, "values": {"band_gap_in_TASK_in_eV": 3.3, "excess_of_the_least_direct_gap_over_the_band_gap_in_TASK_in_eV": 0.03}, "structure": {"origin_choice": 2, "cell": {"a": 8.215}, "sites": [["Ge", "8a", 0.125, 0.125, 0.125], ["Ge", "16d", 0.5, 0.5, 0.5], ["N", "32e", 0.2581, 0.2581, 0.2581]], "relaxed_in": "r²SCAN", "starting_structure": "a calculated one from the Materials Project"}, "notes_on_the_results": {"notes": ["Band gap in TASK, by VASP, on the structure that r²SCAN gave: 3.30 eV, indirect, from a point near k = (0.56, 0.56, 0) to Γ. The least direct gap is 3.34 eV, at Γ. Here k is in the reciprocal axes of the conventional cell.", "Band gap in r²SCAN itself, by our DFT code in the ground state: 2.68 eV, indirect, from a point near k = (0.56, 0.56, 0) to Γ."]}, "run_times": {"this_calculation": ["VASP, TASK ground state and band-edge search (14 atoms, 4×4×4 k-mesh): 2.2 min on 16 vCPUs (AMD EPYC)."]}}